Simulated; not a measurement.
{"formula": "Co3Al2Si3O12", "space_group": "Ia-3d", "property": "magnetic ordering temperature, exchange couplings and magnons", "method": {"name": "r²SCAN+U (U = 2.3 eV on Co) fit to collinear orders' energies, with a classical Monte Carlo", "program": "The DFT code and UppASD 6.0.2", "known_error": "On oxides and fluorides with a U it was mostly too low, and came within a quarter of the measured ordering temperature for 7 of 9 in our first test but only 1 of 11 in a second, where it gave 0.1 to 2 times the measured one, and it was far too high for a ferromagnetic iodide."}, "notes": ["The couplings are from the energies of collinear orders, with the relaxed crystal held. 11 runs were made, in cells of up to 160 atoms. The k-meshes have 8 to 27 points.", "The magnons are from linear spin-wave theory without anisotropy.", "The Curie–Weiss temperature is much rougher than an ordering temperature, and can have the wrong sign where couplings compete.", "A coupling's neighbours are the number of such pairs that an atom of its first site has, on average.", "With the same couplings, quantum spins S would have mean-field and Curie–Weiss temperatures (S + 1)/S times as large as these classical ones.", "With a U the couplings and magnons may still be too strong. Classical spins order too low, which can hide that in the temperature.", "The remaining notes are on the crystal's structure and ground state.", "In our tests on oxides, the gap in r²SCAN with a U missed measured ones by 0.5 eV on average, and was about as often too wide as too narrow.", "r²SCAN+U can choose the wrong magnetic order, or give one to a crystal that really has none."], "values": {"neel_temperature_K": 11, "mean_field_temperature_K": 15, "curie_weiss_temperature_K": 3.9, "model_keeps_the_order": true, "magnon_bandwidth_meV": 3.6, "fastest_magnon_speed_km_per_s": 0.62, "mean_spins_with_what_they_induce_μB": {"Co": 3.0}, "chief_couplings": [{"pair": "Co–Co", "distance_Å": 3.51, "neighbours": 4, "spins": "parallel", "J_meV": 0.66}, {"pair": "Co–Co", "distance_Å": 5.36, "neighbours": 8, "spins": "opposed", "J_meV": -0.03}, {"pair": "Co–Co", "distance_Å": 5.73, "neighbours": 2, "spins": "opposed", "J_meV": 0.05}, {"pair": "Co–Co", "distance_Å": 6.4, "neighbours": 4, "spins": "opposed", "J_meV": -0.32}, {"pair": "Co–Co", "distance_Å": 6.4, "neighbours": 4, "spins": "parallel", "J_meV": 0.02}, {"pair": "Co–Co", "distance_Å": 6.72, "neighbours": 4, "spins": "parallel", "J_meV": -0.07}]}, "structure": {"cell": {"a": 11.456}, "sites": [["Co", "24c", 0.125, 0, 0.25], ["Al", "16a", 0, 0, 0], ["Si", "24d", 0.375, 0, 0.25], ["O", "96h", 0.0339, 0.0514, 0.6528]], "relaxed_in": "r²SCAN+U (U = 2.3 eV on Co)", "starting_structure": "a measured one from the Crystallography Open Database"}, "ground_state": {"method": "r²SCAN+U", "program": "dft", "energy_above_hull_meV_per_atom": 13, "magnetic_order": "antiferromagnetic"}, "notes_on_the_results": {"notes": ["They are fitted to E = −Σ J e·e over pairs of unit vectors, so a positive J favours parallel spins. There are 6 couplings, out to 6.7 Å, which take in those of longer bonds. The fit misses the energies by 0.00 meV per spin, where those energies span 2.9 meV per spin.", "All of one atom's couplings add up to: Co +3.88 meV. In such a sum each counts as positive where it favours this order. In the model, parallel spins lie 1.4 meV per spin above this order, with the structure held.", "In the model this order is stable against every small turn, so no spiral, canting or other order lies lower."]}, "run_times": {"this_property": ["r²SCAN+U single point, 11 runs (spin-polarised): from 20 s (80 atoms, 3×3×3 k-mesh) to 56 s (160 atoms, 8 k-points) on 16 vCPUs (AMD EPYC), summing to 6.9 min.", "UppASD, classical Heisenberg Monte Carlo temperature scan with the model's ground state and spin waves (12 spins and 156 couplings per cell, supercells of some thousands of spins): 19 s on 16 vCPUs (AMD EPYC).", "Together these used 1.9 vCPU-hours."]}}